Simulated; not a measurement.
{"formula": "Sr2RhTaO6", "space_group": "I4/m", "property": "point defect", "of": {"defect": "Ta vacancy"}, "method": {"name": "r²SCAN supercell at one k-point, searched from several starting structures in PBEsol, corrected for its size, and set against HSE06's band edges", "program": "VASP 6.6.1, with our DFT code for the band edges and the permittivity, and pydefect 0.10.1 for the correction", "known_error": "This sort of defect wasn't checked systematically, but donors' levels deeper than 0.1 eV were 0.4 eV from measured ones on average, and anion vacancies' 0.6 eV, and localised holes were up to 0.8 eV too deep; formation energies were 0.5 eV off for Schottky and Frenkel pairs, nearly all in halides, and a like calculation of neutral oxygen vacancies was 0.8 eV off."}, "notes": ["Charges from +1 to −5 were calculated, in a supercell of 60 atoms whose images lie 9.7 Å apart. There, at one mean-value k-point, away from Γ, VASP relaxed 42 defect structures with PBEsol, and then, with r²SCAN, the best at each charge that the defect held. A relaxation stops, often at its first step in the second functional, once it is predicted to gain under 4 meV more in the first or 8 meV in the second, and that gain is counted. One that runs out of steps may have up to 50 meV left. The size correction (after Kumagai and Oba) uses a static permittivity of 18 to 21 by axis.", "The remaining notes are on the crystal's structure and ground state.", "In our tests on compounds of Rh, Ir, Pd, Pt or Au with oxygen or a halogen, the gap in r²SCAN was typically 30 to 50% narrower than HSE06's, which may itself be too wide."], "caution": "Some of these results are doubtful; see the notes after them.", "values": {"host_band_gap_eV": 3.02, "stable_charges": [-3, -4, -5], "further_charges_may_be_stable": true, "transition_levels": [{"charges": "-3/-4", "above_valence_band_eV": null, "below_conduction_band_eV": null}, {"charges": "-4/-5", "above_valence_band_eV": 1.62, "below_conduction_band_eV": 1.4, "kind": "hole localised at the defect"}], "formation_energy_with_fermi_level_at_valence_band_top_eV": {"-3": null, "-4": 7.95, "-5": 9.57}, "formation_energy_with_fermi_level_in_mid_gap_eV": 1.91, "growth_for_these_energies": {"favours_the_defect": "most", "chemical_potentials_from_elements_at_0_K_eV": {"Ta": -9.76}, "in_equilibrium_with": ["O₂ gas at 1000 K and 1 bar", "solid Sr₂RhO₄ from the Materials Project"]}, "opposite_growth": {"chemical_potentials_from_elements_at_0_K_eV": {"Ta": -7.47}, "in_equilibrium_with": ["elemental Rh", "solid Sr₅Ta₄O₁₅ from the Materials Project"], "adds_to_formation_energy_eV": 2.29}, "unpaired_electrons": {"-4": 1, "-5": 0}, "capture_of_a_carrier": {"charge_before": -4, "captures": "electron", "zero_phonon_line_eV": 1.4, "relaxation_energy_eV": 0.23, "mean_phonon_energy_meV": 74, "huang_rhys_factor": 3.0, "classical_barrier_to_nonradiative_capture_eV": 1.52, "emission_peak_if_radiative_eV": 1.17, "emission_width_at_300_K_eV": 0.32}}, "structure": {"cell": {"a": 5.593, "c": 8.001}, "sites": [["Sr", "4d", 0, 0.5, 0.25], ["Rh", "2a", 0, 0, 0], ["Ta", "2b", 0, 0, 0.5], ["O", "4e", 0, 0, 0.2534], ["O", "8h", 0.2157, 0.2913, 0]], "relaxed_in": "r²SCAN", "starting_structure": "a calculated one, made by putting other elements into a structure from the Materials Project or the Crystallography Open Database and relaxing it with the learned potential PET-OMat"}, "ground_state": {"method": "r²SCAN", "program": "our DFT code", "energy_above_hull_meV_per_atom": 0, "magnetic_order": "none"}, "notes_on_the_results": {"notes": ["Aligned by the mean electrostatic potential, HSE06's valence-band top lies 0.98 eV below r²SCAN's, and its conduction-band bottom 0.54 eV above r²SCAN's, whose gap is 1.50 eV with the supercell's settings. These values leave out spin–orbit coupling, which narrows the ground state's gap by 0.04 eV. Unless it is said below, a deep level stays put while those edges move, so its depth changes by that edge's shift.", "The level (−3/−4) isn't given: a further hole may well be held like the one before it, but this method can't show how deeply. At the level (−4/−5) the hole is localised on a single Rh (one with 6 O neighbours). Its energy is taken from the orbital that it empties, in the distorted cell with that orbital filled, since r²SCAN would spread it out, and moves with the valence-band top from r²SCAN to HSE06. It isn't known whether the defect can turn positive.", "At a charge of −5, its 6 nearest O (at first 1.97 Å away) move about 0.1 Å outwards. At a charge of −4 the defect has the localised hole. 55% of its orbital is on one Rh, with 16% on one O nearby. The Rh's 6 bonds to O, of 1.95 to 2.06 Å, shorten by between 0.01 and 0.07 Å. Farther out, one Sr at 3.38 Å moves most, by 0.08 Å.", "At a charge of −4 the defect can capture an electron from the conduction-band bottom, which frees 1.40 eV. The atoms then move, by 1.5 amu^½ Å in mass-weighted distance, and give 0.23 eV to phonons, so the emission peaks at 1.17 eV. By the forces that set off that motion, the phonons' mean energy is 74 meV, and so the Huang–Rhys factor is 3.0. That makes the band 0.31 eV wide at half its height in the cold, and 0.32 eV at 300 K. The two states' parabolas cross 1.5 eV up, which is the classical barrier to capture without light. Any error in HSE06's gap passes into these energies. Stiff modes rule the phonons' mean energy, so the Huang–Rhys factor is a lower bound. The electron is taken from its band's edge, though by this method it first traps itself in this crystal, by 0.18 eV, which would lower the zero-phonon line by as much. In our tests in GaN, this method's emission peaks were 0.15 to 0.9 eV too low.", "At a charge of −3 or above, the vacancy's holes can bond the anions around it in many ways. So further starting structures brought those anions together, or moved one towards the empty site. The most promising new structures, if any, were also relaxed in r²SCAN, and count where it finds them clearly lower. A still lower one isn't ruled out. At a charge of −5 the correction for the cell's size is 3.6 eV. It takes the charge as a point, and hasn't been tested here at so high a charge, so what rests on that state is less sure than usual.", "These further numbers aren't settled. States at a charge of +1, 0, −1, −2 and −3 aren't counted, since this method can't put a further, loosely held hole on the same footing as the trapped first one. If they are counted, then by r²SCAN's own states, at +1, 0, −1, −2, −3, −4 and −5, without the trapped one, (−1/−2) lies 0.77 eV inside the valence band, the metastable (0/−1) lies 0.04 eV above the valence-band top, (+1/−2) lies 0.17 eV above the valence-band top, the metastable (−3/−4) lies 0.75 eV above the valence-band top, (−2/−5) lies 1.03 eV above the valence-band top and the metastable (−2/−3) lies 1.39 eV above the valence-band top. A carrier in a wide orbital is counted from its band edge there, and moves with it from r²SCAN to HSE06. The energy of so spread a hole depends on the cell. At its one k-point, the perfect crystal's highest filled level lies 0.02 eV below the valence-band top.", "With the Fermi level at the valence-band top, Rh on Ta's site and a distant vacancy of Rh together cost 2.2 eV less, so there this vacancy may turn into such a pair. By this method a hole also traps itself in the perfect crystal, by 0.22 eV, so no more than the rest of its depth binds it to the defect. Whether a charge more positive than −3 is stable isn't known, since that turns on an energy that this method can't give.", "These numbers aren't settled, and are only for information. With the Fermi level at the valence-band top, the formation energy came out at 7.12 eV or less at a charge of 0, 7.21 eV or less at −1, 7.45 eV or less at −2 and 7.70 eV or less at −3. A bound isn't a run's energy, but that of the next charge with a weakly bound carrier added.", "O₂ is taken as no richer than at 1000 K and 1 bar, and all else is at 0 K. With the Fermi level less than 1.11 eV below the conduction-band bottom its energy is below zero, so it would form until it had pushed the Fermi level back.", "The size correction reaches 3.6 eV, so the energy at a charge of −5 is less sure. In such a compound of Rh and Ta, HSE06's gap may be too wide as well as too narrow, and the levels' depths err with it. The edges' error also passes into the formation energies of charged states, and of those with a shallow or localised carrier.", "Another form of this crystal is 1 meV per atom lower, so this one may be unstable to a distortion that this supercell can't hold."]}, "run_times": {"this_property": ["Our DFT code, HSE06 single point with band energies (10 atoms, 4×4×4 k-mesh, bands at 3 k-points): 24 s on 16 vCPUs (AMD EPYC).", "Our DFT code, r²SCAN single point with band energies (10 atoms, 6×6×6 k-mesh, bands at 4 k-points): 12 s on 4 vCPUs (AMD EPYC).", "Our DFT code, r²SCAN DFPT Γ-point phonons, permittivity and Born charges with their ground state (10 atoms, 5×5×5 k-mesh, further k-points of its own for the field's response): 26 s on 16 vCPUs (AMD EPYC).", "pydefect, finite-size charge corrections, 54 runs: 2 to 3 s each on 4 vCPUs, summing to 1.9 min.", "Its runs, timed or not, include those on the perfect crystal, and any on an element, but not those behind its hull of competing phases."]}}